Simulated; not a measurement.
{"formula": "C12H8CoN10", "space_group": "C2/m", "property": "electric field gradients and quadrupole couplings", "method": {"name": "r²SCAN+rVV10", "program": "dft", "known_error": "In our tests on 74 crystals, none a known magnet or with a U, 83 quadrupole couplings lay typically 10% from the measured ones, but small ones can be far off, and in four salts with nearly degenerate d orbitals Fe's Mössbauer splittings were mostly 1.6 to 3 times too large."}, "notes": ["The gradients are for atoms at rest. Vzz is the tensor's principal value of largest size. A coupling is the size of eQVzz/h, for the isotope's tabulated quadrupole moment Q (Stone, IAEA, INDC(NDS)-0833, 2021). A site's number counts its element's sites in the structure's order.", "The gradients are those of the magnetic state, whose order, uneven filling of the orbitals or slight distortion can give a site a gradient or an asymmetry that the structure's symmetry forbids. Where it makes a site's atoms differ, the largest is given. An NQR line leaves out the hyperfine field of that order, which would split it.", "Our tests had no ²H, and no ¹⁴N in a molecule. Where water or a CH₃, NH₃ or NH₄ group turns, a measured coupling is an average, and can be far smaller.", "The remaining notes are on the crystal's structure and ground state.", "Without a U, the gap in r²SCAN+rVV10 of a compound with moments on an open d shell can be several times too narrow.", "r²SCAN+rVV10 can choose the wrong magnetic order, or give one to a crystal that really has none."], "caution": "Some of these results are doubtful; see the notes after them.", "values": {"sites": {"Co": {"Vzz_1e21_V_per_m2": 12.8, "asymmetry": 0.07, "Vzz_axis": "towards a neighbouring N", "isotope": "59Co", "quadrupole_coupling_size_MHz": 130, "highest_NQR_line_MHz": 27.8}, "C1": {"Vzz_1e21_V_per_m2": 3.29, "asymmetry": 0.94}, "C2": {"Vzz_1e21_V_per_m2": 3.94, "asymmetry": 0.12}, "C3": {"Vzz_1e21_V_per_m2": 3.32, "asymmetry": 0.69}, "C4": {"Vzz_1e21_V_per_m2": 3.77, "asymmetry": 0.08}, "C5": {"Vzz_1e21_V_per_m2": -2.47, "asymmetry": 0.1}, "N1": {"Vzz_1e21_V_per_m2": -6.58, "asymmetry": 0.26, "isotope": "14N", "quadrupole_coupling_size_MHz": 3.25, "highest_NQR_line_MHz": 2.65}, "N2": {"Vzz_1e21_V_per_m2": -11.4, "asymmetry": 0.05, "isotope": "14N", "quadrupole_coupling_size_MHz": 5.63, "highest_NQR_line_MHz": 4.29}, "N3": {"Vzz_1e21_V_per_m2": 8.09, "asymmetry": 0.43, "isotope": "14N", "quadrupole_coupling_size_MHz": 4.0, "highest_NQR_line_MHz": 3.43}, "N4": {"Vzz_1e21_V_per_m2": -2.66, "asymmetry": 0.97, "isotope": "14N", "quadrupole_coupling_size_MHz": 1.31, "highest_NQR_line_MHz": 1.3}, "H1": {"Vzz_1e21_V_per_m2": 2.85, "asymmetry": 0.07, "isotope": "2H", "quadrupole_coupling_size_MHz": 0.197, "highest_NQR_line_MHz": 0.151}, "H2": {"Vzz_1e21_V_per_m2": 2.71, "asymmetry": 0.03, "isotope": "2H", "quadrupole_coupling_size_MHz": 0.188, "highest_NQR_line_MHz": 0.142}, "H3": {"Vzz_1e21_V_per_m2": 2.63, "asymmetry": 0.07, "isotope": "2H", "quadrupole_coupling_size_MHz": 0.182, "highest_NQR_line_MHz": 0.14}, "H4": {"Vzz_1e21_V_per_m2": 2.9, "asymmetry": 0.04, "isotope": "2H", "quadrupole_coupling_size_MHz": 0.2, "highest_NQR_line_MHz": 0.152}}}, "structure": {"cell": {"a": 16.27, "b": 7.301, "c": 6.175, "beta": 106.2}, "sites": [["Co", "2a", 0, 0, 0], ["C", "4i", 0.1244, 0, 0.7566], ["C", "4i", 0.2054, 0, 0.7232], ["C", "4i", 0.2576, 0, 0.1212], ["C", "4i", 0.2747, 0, 0.9126], ["C", "8j", 0.0546, 0.3459, 0.3106], ["N", "4i", 0.1131, 0, 0.9631], ["N", "4i", 0.179, 0, 0.146], ["N", "4i", 0.4162, 0, 0.5935], ["N", "8j", 0.0332, 0.201, 0.2366], ["H", "4i", 0.0671, 0, 0.6174], ["H", "4i", 0.2106, 0, 0.5519], ["H", "4i", 0.3087, 0, 0.2777], ["H", "4i", 0.34, 0, 0.9028]], "relaxed_in": "r²SCAN+rVV10", "starting_structure": "a measured one from the Crystallography Open Database"}, "ground_state": {"method": "r²SCAN+rVV10", "program": "dft", "energy_above_hull_meV_per_atom": 331, "magnetic_order": "ferromagnetic"}, "notes_on_the_results": {"notes": ["By Löwdin's projections, Co's d orbitals hold 7.46 electrons, and dxy + dx²−y² − (dxz + dyz)/2 − dz² is +0.52, with z along the axis of Vzz. These counts move charge from anions to cations, so they compare only between sites with like neighbours, and to about 0.03 electron. A positive imbalance makes Vzz more positive, but uneven p orbitals, which aren't counted, often outweigh it.", "Where the asymmetry is near 1, Vzz's sign and axis say little.", "The remaining notes are on the crystal's structure and ground state.", "Its volume ends 7% smaller than in the measured structure from which it began. The calculation leaves out thermal and zero-point expansion.", "An atom of Co has a shortest bond of 1.92 Å, against 2.11 in the starting structure. So it may have ended in a lower spin state than the real crystal's, and then the structure, moments and gap aren't the real one's."]}, "run_times": {"this_property": ["r²SCAN+rVV10 single point with electric field gradients (31 atoms, 120 k-points, spin-polarised): 54 s on 16 vCPUs (AMD EPYC).", "r²SCAN+rVV10 single point (31 atoms, 120 k-points, spin-polarised): 1.9 min on 16 vCPUs (Intel Xeon).", "Together these used 45 vCPU-minutes."]}}